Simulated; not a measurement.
{"formula": "Sn3Bi", "space_group": "Fm-3m", "property": "plasma frequency and Fermi velocity", "method": {"name": "r²SCAN+rVV10", "program": "The DFT code and BoltzTraP2 26.3.1", "known_error": "In our tests on 28 metals, its plasma frequencies missed the measured ones by 13% in the median and were mostly too high, most of all in the magnets Fe and FeSn, at 1.7 and 2.6 times the measured."}, "notes": ["BoltzTraP2 interpolated the bands from 1059 irreducible k-points. The sums over the Fermi surface are at 300 K, without spin–orbit coupling. The plasma frequency is Drude's, unscreened. All electrons are taken to have one mean free path λ, which isn't calculated. Correlations that make electrons heavier are left out."], "values": {"plasma_frequency_eV": 10.36, "rms_fermi_velocity_1e5_m_per_s": 14.4, "resistivity_times_mean_free_path_1e-16_ohm_m2": 6.76}, "structure": {"cell": {"a": 7.624}, "sites": [["Sn", "4a", 0, 0, 0], ["Sn", "8c", 0.25, 0.25, 0.25], ["Bi", "4b", 0.5, 0.5, 0.5]], "relaxed_in": "r²SCAN+rVV10", "starting_structure": "a calculated one from the Alexandria database"}, "ground_state": {"method": "r²SCAN+rVV10", "program": "dft", "energy_above_hull_meV_per_atom": 197, "magnetic_order": "none"}, "notes_on_the_results": {"notes": ["On their own k-mesh, these sums have 0.55 states per eV and atom at the Fermi level."]}, "run_times": {"this_property": ["r²SCAN+rVV10 single point with band energies, 7 runs (4 atoms, 432 k-points): from 5 s (bands at 35 k-points) to 32 s (bands at 320 k-points) on 4 vCPUs (Intel Xeon), summing to 2.3 min.", "r²SCAN+rVV10 single point with band energies, 2 runs (4 atoms, 432 k-points): 7 s (bands at 413 k-points) and 7 s (bands at 1,059 k-points) on 16 vCPUs.", "BoltzTraP2, band interpolation and Boltzmann transport, 5 runs (4 atoms, 7 bands): from 13 s (72 irreducible k-points) to 27 s (1,059 irreducible k-points) on 4 vCPUs (AMD EPYC), summing to 82 s.", "Together these used 19 vCPU-minutes."]}}